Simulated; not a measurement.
{"series": "Ir(chd)* + O* → Ir(cyclo[CH2CHCHCHCHCH])* + OH* (chd is 1,3-cyclohexadiene, C6H8), on the clean faces of conductors", "what_changes": "the face", "about": "These values are gathered from the members' own records, and the series may have further members that aren't given here. A pair of members is compared in the methods that have both. The methods disagree on it if two put it in opposite orders, each by more than any stated margin, and it's otherwise too close to tell if one is within that margin. Signs are counted likewise. A percentage is null where the mean size is within the margin. Agreement between methods doesn't show that they're right.", "quantities": [{"quantity": "the reaction's energy, in eV", "methods_and_checks": ["Plane-wave PAW DFT. rev-vdW-DF2 made the structures and vibrations, from starts that learned potentials proposed, and r²SCAN+rVV10, optB88-vdW and RPBE are single points on those structures. optB88-vdW is close kin to rev-vdW-DF2, so their agreement shows little, and RPBE has no dispersion, so it binds large fragments too weakly. A star marks what is adsorbed. Each fragment is alone in its cell on a clean face, where a film that grows is crowded and rough. Energies are electronic, with no zero-point energy unless they say so. Against 9 binding energies of H, O and small molecules on Ru, Rh and Ir, derived from measurements, the mean absolute error was 0.33 eV (29% of the mean size) in rev-vdW-DF2, 0.49 (43%) in r²SCAN+rVV10, 0.33 (29%) in optB88-vdW and 0.29 (25%) in RPBE. In rev-vdW-DF2, all of them were too strong. RPBE's error is mostly that of NH₃ and two alkanes, which it binds too weakly or not at all. In rev-vdW-DF2, 7 differences between them of over 0.2 eV (0.61 on average) were 25% off, and 100% had the right sign. So rev-vdW-DF2 missed our pass mark (0.2 eV and 25%, with differences under 50% off and 85% right in sign). Trends between faces are barely tested. No measured case had a halogen, a precursor or a large ligand, or was on Mo or a compound. In all 26 whole reactions that were checked against tabulated enthalpies (of metal halides, carbonyls and RuO₄), all four methods put the way from the gaseous precursor to the film too far uphill, by a mean 1.6 to 1.9 eV a molecule (47% to 57% of the mean size). Their spread doesn't show this error, and how it's shared among the steps is unknown."], "members": [{"member": "Ir(100)", "rev-vdW-DF2": -0.44, "r²SCAN+rVV10": -0.54, "optB88-vdW": -0.38, "RPBE": -0.33}, {"member": "Ir(111)", "rev-vdW-DF2": 0.17, "r²SCAN+rVV10": 0.15, "optB88-vdW": 0.21, "RPBE": 0.24}, {"member": "Ir(211)", "rev-vdW-DF2": -0.29, "r²SCAN+rVV10": -0.38, "optB88-vdW": -0.24, "RPBE": -0.21}], "agreement": {"margin": 0.05, "all methods but RPBE": {"on_each_member's_sign": {"agree": 3, "disagree": 0}, "on_each_pair's_order": {"agree": 3, "disagree": 0}}, "all methods": {"on_each_member's_sign": {"agree": 3, "disagree": 0}, "on_each_pair's_order": {"agree": 3, "disagree": 0}}, "r²SCAN+rVV10 against rev-vdW-DF2": {"on_each_member's_sign": {"agree": 3, "disagree": 0}, "on_each_pair's_order": {"agree": 3, "disagree": 0}, "mean_difference": -0.07, "mean_absolute_difference_as_percent_of_the_mean_size": 23.3, "mean_absolute_difference_in_changes_between_members_as_percent_of_their_mean_size": 13.1}, "optB88-vdW against rev-vdW-DF2": {"on_each_member's_sign": {"agree": 3, "disagree": 0}, "on_each_pair's_order": {"agree": 3, "disagree": 0}, "mean_difference": 0.05, "mean_absolute_difference_as_percent_of_the_mean_size": 16.7, "mean_absolute_difference_in_changes_between_members_as_percent_of_their_mean_size": 3.3}, "RPBE against rev-vdW-DF2": {"on_each_member's_sign": {"agree": 3, "disagree": 0}, "on_each_pair's_order": {"agree": 3, "disagree": 0}, "mean_difference": 0.0867, "mean_absolute_difference_as_percent_of_the_mean_size": 28.9, "mean_absolute_difference_in_changes_between_members_as_percent_of_their_mean_size": 6.6}}}, {"quantity": "the barrier, as the rise from the reactants to the highest of them, the top and the products, in eV", "methods_and_checks": ["Plane-wave PAW DFT. rev-vdW-DF2 made the structures and vibrations, from starts that learned potentials proposed, and r²SCAN+rVV10, optB88-vdW and RPBE are single points on those structures. optB88-vdW is close kin to rev-vdW-DF2, so their agreement shows little, and RPBE has no dispersion, so it binds large fragments too weakly. A star marks what is adsorbed. Each fragment is alone in its cell on a clean face, where a film that grows is crowded and rough. Energies are electronic, with no zero-point energy unless they say so. Against 15 barriers of small molecules on Ru, Rh, Ir and NiAl, derived from measurements (three are those of functionals that match molecular beams, one of them RPBE), the mean absolute error was 0.41 eV (46% of the mean size) in rev-vdW-DF2, 0.50 (55%) in r²SCAN+rVV10, 0.35 (39%) in optB88-vdW and 0.16 (18%) in RPBE. On average rev-vdW-DF2 put the 7 from the gas 0.56 eV (77%) too low, the 5 splittings on the surface 0.29 eV (31%) too low and the 3 recombinations 0.28 eV (22%) too high. In rev-vdW-DF2, 29 differences between them of over 0.2 eV (0.87 on average) were 58% off, and 86% had the right sign. So rev-vdW-DF2 missed our pass mark (0.2 eV and 25%, with differences under 50% off and 85% right in sign). RPBE met it. Trends between faces are barely tested. No measured case had a halogen, a precursor or a large ligand, or was on Mo or a silicide. In all 26 whole reactions that were checked against tabulated enthalpies (of metal halides, carbonyls and RuO₄), all four methods put the way from the gaseous precursor to the film too far uphill, by a mean 1.6 to 1.9 eV a molecule (47% to 57% of the mean size). Their spread doesn't show this error, and how it's shared among the steps is unknown."], "members": [{"member": "Ir(100)", "rev-vdW-DF2": 0.85, "r²SCAN+rVV10": 0.9, "optB88-vdW": 0.87, "RPBE": 1.07}, {"member": "Ir(111)", "rev-vdW-DF2": 1.16, "r²SCAN+rVV10": 1.22, "optB88-vdW": 1.17, "RPBE": 1.38}, {"member": "Ir(211)", "rev-vdW-DF2": 1.44, "r²SCAN+rVV10": 1.56, "optB88-vdW": 1.4, "RPBE": 1.24}], "agreement": {"margin": 0.05, "all methods but RPBE": {"on_each_member's_sign": {"agree": 3, "disagree": 0}, "on_each_pair's_order": {"agree": 3, "disagree": 0}}, "all methods": {"on_each_member's_sign": {"agree": 3, "disagree": 0}, "on_each_pair's_order": {"agree": 2, "disagree": 1}}, "r²SCAN+rVV10 against rev-vdW-DF2": {"on_each_member's_sign": {"agree": 3, "disagree": 0}, "on_each_pair's_order": {"agree": 3, "disagree": 0}, "mean_difference": 0.0767, "mean_absolute_difference_as_percent_of_the_mean_size": 6.7, "mean_absolute_difference_in_changes_between_members_as_percent_of_their_mean_size": 11.9}, "optB88-vdW against rev-vdW-DF2": {"on_each_member's_sign": {"agree": 3, "disagree": 0}, "on_each_pair's_order": {"agree": 3, "disagree": 0}, "mean_difference": -0.00333, "mean_absolute_difference_as_percent_of_the_mean_size": 2.0, "mean_absolute_difference_in_changes_between_members_as_percent_of_their_mean_size": 10.2}, "RPBE against rev-vdW-DF2": {"on_each_member's_sign": {"agree": 3, "disagree": 0}, "on_each_pair's_order": {"agree": 2, "disagree": 1}, "mean_difference": 0.08, "mean_absolute_difference_as_percent_of_the_mean_size": 18.6, "mean_absolute_difference_in_changes_between_members_as_percent_of_their_mean_size": 71.2}}}]}